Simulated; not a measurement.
{"formula": "BaLaCuCmO5", "space_group": "Cmmm", "property": "altermagnetism and spin splitting", "method": {"name": "r²SCAN+U (U = 3 eV on Cu)", "program": "dft", "known_error": "Its classing of a given order agreed with a second analysis for all 137 antiferromagnets in our tests, so it is as sure as the calculated order and structure."}, "notes": ["These values belong to the calculated collinear order, which may well not be the real one, and another order would have others.", "The values leave out spin–orbit coupling.", "The remaining notes are on the crystal's structure and ground state.", "Nearly all the compounds of Cm from which the hull is built are copies of like elements' compounds, so a missing competing phase is likelier than usual.", "In our tests on ten oxides and oxychlorides of divalent Cu, the gap in r²SCAN with a U missed measured ones by 0.4 eV on average, and was from 1.0 too narrow to 0.4 too wide.", "With spin–orbit coupling a gap in r²SCAN+U is usually too narrow, so it needn't be nearer the real one than the gap without.", "r²SCAN+U can choose the wrong magnetic order, or give one to a crystal that really has none."], "caution": "The crystal's structure or ground state is in some doubt; see the notes after the results.", "structure": {"cell": {"a": 9.487, "b": 9.606, "c": 5.847}, "sites": [["Ba", "4e", 0.25, 0.25, 0], ["La", "4j", 0, 0.1742, 0.5], ["Cu", "2a", 0, 0, 0], ["Cu", "2b", 0.5, 0, 0], ["Cm", "4h", 0.3273, 0, 0.5], ["O", "4f", 0.25, 0.25, 0.5], ["O", "8n", 0, 0.363, 0.2416], ["O", "8o", 0.1436, 0, 0.2389]], "relaxed_in": "r²SCAN+U (U = 3 eV on Cu)", "starting_structure": "a guess, made by putting other elements into another crystal's structure, with its cell estimated from like compounds, by learned potentials and a fit to DFT's volumes"}, "values": {"is_altermagnet": false, "largest_spin_moment_within_a_sphere_μB": 6.33}, "ground_state": {"method": "r²SCAN+U", "program": "dft", "energy_above_hull_meV_per_atom": 6, "magnetic_order": "antiferromagnetic"}, "notes_on_the_results": {"notes": ["In the calculated order, spins are opposed in all of the Cm–Cm pairs at 3.28 Å and in half of the Cm–Cu2 pairs at 3.35 Å. An element's sites are numbered as they come in the structure. The real crystal's pattern can be another.", "It isn't an altermagnet, since a translation takes one spin's atoms to the other's, which makes the two spins' bands the same at every k-point. None of the orders that were searched is one.", "The remaining notes are on the crystal's structure and ground state.", "The ground state's band edges weren't searched for again with spin–orbit coupling, so its gap with that may be too wide."]}}